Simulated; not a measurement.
{"formula": "Cs2PdCl4", "space_group": "P4/mmm", "property": "orbital make-up of the electronic states", "method": {"name": "r²SCAN+rVV10, with Löwdin's projections of the states", "program": "our DFT code", "known_error": "In our tests on 61 crystals, our DFT code and VASP agreed within 0.05 eV on a centre and 1 point on a share nine times in ten, but another choice of orbitals often changes a share by 10 to 60% of itself, and typically moves a centre by 0.1 eV, or by 0.3 for an early metal's d and 0.7 for a metal's p."}, "notes": ["Our DFT code projects the states on free atoms' orbitals, made orthogonal by Löwdin's method, and our own script averages over energy, so counts and shares are approximate.", "A shell's centre is the mean energy of the middle 80% of its filled states, over all its element's atoms, and its marks are the means around their 10% and 90% points. Its count includes its share of the bonds, so a formally empty shell has one too.", "Energies are from the valence-band top, and states are counted down to −12 eV, or −17 for Cs 5p and Cl 3p. A shell may have gaps between its marks, so its centre is a mean and needn't be a level. Weight in a distant band can pull a mark far out, and the centre too.", "The shares of the highest filled and the lowest empty state are means over any states that are degenerate with them. Those within 0.3 eV can differ, since a flatter band nearby can outweigh that state.", "The rest of the states lies in shells that aren't named, such as most elements' outer s, or in no orbital, as between the atoms. Most metals' empty p shells aren't projected on, so their neighbours' counts and shares take in part of that weight.", "The empty d shell of Cs isn't projected on, so the other atoms' shares take in part of that weight.", "These states are calculated without spin–orbit coupling, which would split Cs 5p.", "The remaining notes are on the crystal's structure and ground state.", "In our tests on compounds of Rh, Ir, Pd, Pt or Au with oxygen or a halogen, the gap in r²SCAN+rVV10 was typically 30 to 50% narrower than HSE06's, which may itself be too wide."], "values": {"filled_shells": {"Cs 5p": {"electrons_per_atom": 6.0, "centre_eV": -6.59, "lower_mark_eV": -6.7, "upper_mark_eV": -6.1}, "Pd 4d": {"electrons_per_atom": 8.8, "centre_eV": -1.33, "lower_mark_eV": -3.9, "upper_mark_eV": -0.1}, "Cl 3p": {"electrons_per_atom": 5.6, "centre_eV": -2.03, "lower_mark_eV": -3.9, "upper_mark_eV": -0.5}}, "shares_within_0.3_eV_of_the_valence_band_top_percent": {"Pd 4d": 62, "Cl 3p": 35, "the rest": 3}, "shares_within_0.3_eV_of_the_conduction_band_bottom_percent": {"Cl 3p": 48, "Pd 4d": 46, "the rest": 6}, "shares_of_the_highest_filled_state_percent": {"Pd 4d": 57, "Cl 3p": 42, "the rest": 1}, "shares_of_the_lowest_empty_state_percent": {"Cl 3p": 46, "Pd 4d": 46, "the rest": 8}}, "structure": {"cell": {"a": 7.396, "c": 4.604}, "sites": [["Cs", "2e", 0, 0.5, 0.5], ["Pd", "1a", 0, 0, 0], ["Cl", "4j", 0.2218, 0.2218, 0]], "relaxed_in": "r²SCAN+rVV10", "starting_structure": "a measured one from the Crystallography Open Database"}, "ground_state": {"method": "r²SCAN+rVV10", "program": "our DFT code", "energy_above_hull_meV_per_atom": 8, "magnetic_order": "none"}, "notes_on_the_results": {"notes": ["The highest energy at which Cs 5p holds most of the states is −6.34 eV, and the next band begins 2.10 eV above that."]}, "run_times": {"this_property": ["Our DFT code, r²SCAN+rVV10 single point with density of states (7 atoms, 96 k-points, 768-point k-mesh for the density of states): 12 s on 16 vCPUs (AMD EPYC)."]}}